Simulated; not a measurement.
{"formula": "ZnAs", "space_group": "Pbca", "property": "the band gap in LAK, TASK, mTASK or HLE17, semilocal stand-ins for a hybrid", "method": {"name": "a meta-GGA made for gaps, starting from the crystal as relaxed in r²SCAN", "program": "VASP 6.6.1", "settings": {"functional": "HLE17"}, "run_in": "HLE17", "in_general": "Each meta-GGA is self-consistent on the ground state's structure and magnetic order, without spin–orbit coupling. Against measured gaps, our mean signed errors for s–p semiconductors and for insulators over 4.5 eV were: TASK +0.1 and −0.5 eV, mTASK +0.4 and +0.5, LAK −0.2 and −2.4, HLE17 −0.3 and −1.7, and r²SCAN −0.6 and −2.5. All were low for oxides with empty d shells, and TASK averaged −0.7 in oxides and fluorides. VASP gives the levels, and our own scripts find the band edges. Any check in GPAW calls Libxc through a wrapper of our own for LAK and HLE17, and makes some of its PAW files afresh.", "caveats": ["HLE17's authors scaled its exchange and correlation empirically, partly to match semiconductors' measured band gaps, and this crystal may have been among those used."]}, "values": {"band_gap_in_HLE17_in_eV": 0.75, "excess_of_the_least_direct_gap_over_the_band_gap_in_HLE17_in_eV": 0.24}, "structure": {"cell": {"a": 5.676, "b": 7.24, "c": 7.563}, "sites": [["Zn", "8c", 0.0361, 0.1149, 0.1333], ["As", "8c", 0.1367, 0.5738, 0.8991]], "relaxed_in": "r²SCAN", "starting_structure": "a measured one from the Crystallography Open Database"}, "notes_on_the_results": {"notes": ["Band gap in HLE17, by VASP, on the structure that r²SCAN gave: 0.75 eV, indirect, from a point near k = (0.45, 0, 0) to a point near k = (0.27, 0.21, 0.12). At their nearest, the two edges' k-points lie 0.29 Å⁻¹ apart. The least direct gap is 0.99 eV, at a point near k = (0.47, 0, 0). Here k is in the reciprocal axes of the conventional cell.", "Band gap in r²SCAN itself, by our DFT code in the ground state: 0.62 eV, indirect, from a point near k = (0.45, 0, 0) to a point near k = (0.28, 0.24, 0.12)."]}, "run_times": {"this_calculation": ["VASP, HLE17 ground state and band-edge search (16 atoms, 72 k-points): 17 min on 16 vCPUs (Intel Xeon)."]}}